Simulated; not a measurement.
{"formula": "RbPbInTe3", "space_group": "Cmcm", "property": "relaxed structure and formation energy", "method": {"name": "r²SCAN+rVV10", "program": "dft"}, "notes": ["A learned potential took the relaxation's first steps, and DFT finished it. No distortion of lower symmetry was looked for, except any that an order of spins or orbitals brings, so the crystal may be unstable against one.", "The values with spin–orbit coupling rest on a further run, with no atom moved. All the others leave it out. In our tests on four compounds of Pb, formation energies lay 0.12 eV per atom below measured enthalpies on average without the coupling, and 0.03 below with it.", "The hull is built from a list of measured and predicted phases of these elements, in the same method. Most of those were relaxed by a learned potential and then loosely by DFT, which in a few left the potential's cell as it was.", "Without spin–orbit coupling, which lowers free atoms of Tl, Pb, Bi and Po, the cohesive energy is too high.", "A label such as Te1 counts that element's sites, in the structure's order.", "The formation energy is relative to bcc Rb, fcc Pb, fcc In and trigonal Te.", "Our list of phases has no other structure of this formula, so none was compared.", "Without spin–orbit coupling, the gap in r²SCAN+rVV10 of a compound of Pb, Bi or Po can be far wider than the real one, as it is in PbTe and Bi₂Te₃.", "With spin–orbit coupling a gap in r²SCAN+rVV10 is usually too narrow, so it needn't be nearer the real one than the gap without."], "values": {"formation_energy_eV_per_atom": -0.724, "energy_above_hull_meV_per_atom": 36, "cohesive_energy_eV_per_atom": 3.07, "band_gap_eV": 0.84, "gap_is_direct": false, "least_direct_gap_eV": 1.2, "density_g_per_cm3": 5.83, "volume_Å3_per_atom": 37.51, "magnetic_order": "none", "formation_energy_with_spin_orbit_eV_per_atom": -0.688, "band_gap_with_spin_orbit_eV": 0.66, "least_direct_gap_with_spin_orbit_eV": 0.89, "dimensions_of_bonding": 3, "is_polar": false, "nearest_neighbours_Å": {"In–Te": 2.76, "Pb–Te": 3.23, "Rb–Te": 3.69}, "neighbours": {"Rb": "8 Te (2 at 3.69, 4 at 3.77 and 2 at 4.15 Å) and 2 In at 4.08 Å", "Pb": "6 Te (2 at 3.23 and 4 at 3.27 Å) [PbTe₆ octahedron]", "In": "4 Te (2 at 2.76 and 2 at 2.91 Å) [InTe₄ tetrahedron, angles 104 to 115°]", "Te1": "2 In at 2.91 Å (104° apart), 2 Pb at 3.23 Å and 2 Rb at 3.69 Å", "Te2": "1 In at 2.76 Å, 2 Pb at 3.27 Å and 3 Rb (2 at 3.77 and 1 at 4.15 Å)"}, "shortest_distances_of_other_pairs_Å": {"Pb–In": 3.89}, "lowest_mixture_of_other_formulas": [{"formula": "RbInTe2", "space_group": "I4/mcm", "share_of_atoms": 0.667, "formation_energy_eV_per_atom": -0.895, "structure_is_from": "the Materials Project"}, {"formula": "PbTe", "space_group": "Fm-3m", "share_of_atoms": 0.333, "formation_energy_eV_per_atom": -0.489, "structure_is_from": "the Materials Project"}], "energy_above_that_mixture_meV_per_atom": 36}, "structure": {"cell": {"a": 4.596, "b": 16.055, "c": 12.2}, "sites": [["Rb", "4c", 0, 0.2546, 0.25], ["Pb", "4a", 0, 0, 0], ["In", "4c", 0, 0.545, 0.25], ["Te", "4c", 0, 0.9341, 0.25], ["Te", "8f", 0, 0.3626, 0.5591]], "relaxed_in": "r²SCAN+rVV10", "before_relaxation": {"source": "a calculated one from the Open Quantum Materials Database", "space_group": "Cmcm", "cell": {"a": 4.63, "b": 16.433, "c": 12.367}, "sites": [["Rb", "4c", 0, 0.2548, 0.25], ["Pb", "4a", 0, 0, 0], ["In", "4c", 0, 0.5457, 0.25], ["Te", "4c", 0, 0.9359, 0.25], ["Te", "8f", 0, 0.3642, 0.5593]]}}, "notes_on_the_results": {"notes": ["Through its 6 Te, Pb shares edges with 2 Pb and 4 In, and corners with 2 Pb (Pb–Te–Pb 142°). Through its 4 Te, In shares edges with 4 Pb, and corners with 2 In (In–Te–In 104°). That count leaves out Rb.", "No moments survive from a start with parallel spins.", "The band gap is indirect, from a point near k = (0.21, 0, 0) to the zone-boundary point k = (0, 1, 0). The least direct gap lies at the zone-boundary point k = (0, 1, 0). Here k is in the reciprocal axes of the conventional cell."], "on_the_method": {"known_error": "On compounds with a large volume per atom in our tests, it missed measured formation enthalpies by 0.06 eV per atom and volumes by 1.7% on average. Its competing phases and elements may have used any of our builds. Put on one zero, their energies agreed within 0.13 meV per atom in nine of ten, but about one magnetic run in fifty ended in another state."}}, "run_times": {"relaxation_and_ground_state": ["The learned potential PET-MAD, first guess at the structure, which DFT may not use (12 atoms): 14 s on 4 vCPUs (AMD EPYC).", "r²SCAN+rVV10 single point, 2 runs (12 atoms, 24 k-points): 15 s and 28 s (spin-polarised) on 4 vCPUs (Intel Xeon).", "r²SCAN+rVV10 relaxation, 2 runs (12 atoms): 14 s (24 k-points, 8 steps) and 19 s (96 k-points, 5 steps) on 16 vCPUs (Intel Xeon).", "r²SCAN+rVV10 single point with band energies, 3 runs (12 atoms, 81 k-points): from 9 s (bands at 10 k-points) to 26 s (bands at 83 k-points) on 16 vCPUs (Intel Xeon), summing to 48 s.", "r²SCAN+rVV10+SOC single point with band energies, 2 runs (12 atoms, 24 k-points): 13 s (bands at 12 k-points) and 17 s (with a search for the band edges over many further k-points) on 16 vCPUs (Intel Xeon).", "Together these used 33 vCPU-minutes."]}}